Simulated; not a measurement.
{"formula": "BaIn2Sb2", "space_group": "P6_3/mmc", "property": "relaxed structure and formation energy", "method": {"name": "r²SCAN+rVV10", "program": "dft"}, "notes": ["A learned potential took the relaxation's first steps, and DFT finished it. No distortion of lower symmetry was looked for, except any that an order of spins or orbitals brings, so the crystal may be unstable against one.", "The values with spin–orbit coupling rest on a further run, with no atom moved. All the others leave it out.", "The hull is built from a list of measured and predicted phases of these elements, in the same method. Most of those were relaxed by a learned potential and then loosely by DFT, which in a few left the potential's cell as it was.", "The formation energy is relative to bcc Ba, fcc In and rhombohedral Sb.", "Its two gaps alone don't show whether spin–orbit coupling has inverted the bands."], "caution": "Some of these results are doubtful; see the notes after them.", "structure": {"cell": {"a": 4.61, "c": 19.187}, "sites": [["Ba", "2a", 0, 0, 0], ["In", "4f", "1/3", "2/3", 0.1773], ["Sb", "4f", "1/3", "2/3", 0.6172]], "relaxed_in": "r²SCAN+rVV10", "before_relaxation": {"source": "a calculated one, made by putting other elements into a structure from the Materials Project or the Crystallography Open Database and relaxing it with the learned potential PET-OMat", "space_group": "P6_3/mmc", "cell": {"a": 4.691, "c": 19.403}, "sites": [["Ba", "2a", 0, 0, 0], ["In", "4f", "1/3", "2/3", 0.1769], ["Sb", "4f", "1/3", "2/3", 0.6169]]}}, "values": {"formation_energy_eV_per_atom": -0.658, "energy_above_hull_meV_per_atom": 0, "cohesive_energy_eV_per_atom": 3.28, "band_gap_eV": 0.0, "states_at_fermi_level_per_eV_per_atom": 0.002, "unenhanced_sommerfeld_coefficient_mJ_per_K2_per_mol_of_atoms": 0.004, "density_g_per_cm3": 5.74, "volume_Å3_per_atom": 35.31, "magnetic_order": "none", "formation_energy_with_spin_orbit_eV_per_atom": -0.661, "band_gap_with_spin_orbit_eV": 0.11, "dimensions_of_bonding": 3, "is_polar": false, "nearest_neighbours_Å": {"In–In": 2.79, "In–Sb": 2.9, "Ba–Sb": 3.48}, "neighbours": {"Ba": "6 Sb at 3.48 Å [octahedron, angles 83 to 97°]", "In": "1 In at 2.79 Å and 3 Sb at 2.90 Å", "Sb": "3 In at 2.90 Å and 3 Ba at 3.48 Å"}, "lowest_mixture_of_other_formulas": [{"formula": "Ba5In4Sb6", "space_group": "Pmmn", "share_of_atoms": 0.545, "formation_energy_eV_per_atom": -0.953, "structure_is_from": "the Materials Project"}, {"formula": "InSb", "space_group": "F-43m", "share_of_atoms": 0.364, "formation_energy_eV_per_atom": -0.201, "structure_is_from": "the Materials Project"}, {"formula": "BaIn4", "space_group": "I4/mmm", "share_of_atoms": 0.091, "formation_energy_eV_per_atom": -0.516, "structure_is_from": "the Materials Project"}], "energy_above_that_mixture_meV_per_atom": -19}, "notes_on_the_results": {"notes": ["The states at the Fermi level are averaged over about 0.1 eV. The mesh of k-points doesn't resolve so few, so they and the Sommerfeld coefficient are only rough.", "Another structure of this formula, one built by analogy with a form of BaIn₂P₂, in space group P2_1/m, lies 2 meV per atom below the crystal, which counts as a tie, and its volume is about 3% smaller.", "No moments survive from a start with parallel spins.", "Any gap is under 0.05 eV, as the valence and conduction bands touch or nearly do. They are at most 0.01 eV apart.", "Its bands, in r²SCAN+rVV10, touch or overlap only slightly, and that functional can close a real gap."], "on_the_method": {"known_error": "On compounds with a large volume per atom in our tests, it missed measured formation enthalpies by 0.06 eV per atom and volumes by 1.7% on average. Its competing phases and elements may have used any of our builds. Put on one zero, their energies agreed within 0.13 meV per atom in nine of ten, but about one magnetic run in fifty ended in another state."}}, "run_times": {"relaxation_and_ground_state": ["The learned potential PET-MAD, first guess at the structure, which DFT may not use (10 atoms): 15 s on 4 vCPUs (AMD EPYC).", "r²SCAN+rVV10 single point, 3 runs (10 atoms): from 4 s (72 k-points, light settings) to 13 s (50 k-points, spin-polarised) on 4 vCPUs (Intel Xeon), summing to 29 s.", "r²SCAN+rVV10 relaxation, 2 runs (10 atoms): 16 s (128 k-points, 2 steps) and 24 s (98 k-points, 6 steps) on 4 vCPUs (Intel Xeon 6975P-C).", "r²SCAN+rVV10 single point with band energies, 5 runs (10 atoms, 98 k-points): from 9 s (bands at 11 k-points) to 66 s (bands at 217 k-points) on 4 vCPUs, summing to 1.9 min.", "r²SCAN+rVV10 single point with density of states (10 atoms, 98 k-points, 784-point k-mesh for the density of states): 32 s on 4 vCPUs (Intel Xeon 6975P-C).", "r²SCAN+rVV10+SOC single point with density of states (10 atoms, 98 k-points, 784-point k-mesh for the density of states): 6.8 min on 4 vCPUs (Intel Xeon 6975P-C).", "r²SCAN+rVV10+SOC single point with band energies (10 atoms, 98 k-points, bands at 9 k-points): 42 s on 4 vCPUs (Intel Xeon 6975P-C).", "r²SCAN+rVV10+SOC single point with band energies (10 atoms, 98 k-points, with a search for the band edges over many further k-points): 8 s on 16 vCPUs (AMD EPYC).", "Together these used 48 vCPU-minutes."]}}